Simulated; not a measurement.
{"step": "Ni(dmap)2* + O* → Ni(CH3N(CH2)CH2CH(CH3)O)(dmap)* + OH*", "abbreviations": {"dmap": "1-dimethylamino-2-propoxide, C5H12NO"}, "face": "Ni(111)", "about": "Part of a network of reactions for the thermal atomic layer deposition of Ni on itself. The slab was cut from the crystal at rev-vdW-DF2's lattice (a = 3.497 Å), and is 6.1 Å thick, with its lowest 50% of atoms held. It's a magnet in rev-vdW-DF2, with up to 0.7 μB on an atom, and the learned potentials that proposed its structures take no spin. In rev-vdW-DF2's tests of this slab with Cl, CO and an adatom, a finer k-mesh than the energies' moved an energy of adsorption by up to 0.01 eV (0.8%), a wider cell (where the site was the same) by 0.007 eV (0.4%), and more held layers by 0.01 eV (0.6%), where the percentages are of those energies' mean size. r²SCAN+rVV10 makes the clean slab a stronger magnet than rev-vdW-DF2 does (0.81 μB an atom against 0.65), and can stand apart on it: counted from CH₄ and H₂, it puts a C atom 0.48 eV higher, against at most 0.13 on the pure metals without spin.", "method": "Plane-wave PAW DFT in our DFT code. rev-vdW-DF2 made the structures and vibrations, from starts that learned potentials proposed, and r²SCAN+rVV10, optB88-vdW and RPBE are single points on those structures. optB88-vdW is close kin to rev-vdW-DF2, so their agreement shows little, and RPBE has no dispersion, so it binds large fragments too weakly. A star marks what is adsorbed. Each fragment is alone in its cell on a clean face, where a film that grows is crowded and rough. Energies are electronic, with no zero-point energy unless they say so. The slab is Ni100, with its lowest 50 atoms held, in a cell of 1.32 nm² by 25 Å, with a dipole correction. Its k-mesh is 2×2 shifted for structures and 2×2 shifted for energies, which are extrapolated from a Gaussian smearing of 0.2 eV. Each energy had a search for lower electronic states. rev-vdW-DF2's also tested for a magnet, and the other methods have spin only where it found one. Wavenumbers are with the slab held still, so by the reduced mass the stretch of a bond to one of its atoms is too low, by up to about half where that atom is much the lighter. Reactants and products are each at their lowest found, and apart, from runs that aren't among those timed here. For a metal complex that any cycle doses, a whole silane, H2, O2, O3 and N2O, that is only among the forms in which it lands from the gas. Atoms count as bonded within 1.22 times the sum of their covalent radii plus 0.1 Å, and hollows of different stacking aren't told apart.", "search": "The learned potential PET-MAD began 18 scans and 40 guesses with the bonds half made, and refined the lowest, which it also tried at 24 other places. Another learned potential climbed from 32 copies of the lowest tops. DFT tried 1 of the lowest paths, and a lower one may exist. Moves between sites and conformers are taken to be faster than the step. One calculator jumped between all these structures, which is the likely cause of any warning on its trajectory's energy.", "known_errors": ["Against 15 barriers of small molecules on Ru, Rh, Ir and NiAl, derived from measurements (three are those of functionals that match molecular beams, one of them RPBE), the mean absolute error was 0.41 eV (46% of the mean size) in rev-vdW-DF2, 0.50 (55%) in r²SCAN+rVV10, 0.35 (39%) in optB88-vdW and 0.16 (18%) in RPBE. On average rev-vdW-DF2 put the 7 from the gas 0.56 eV (77%) too low, the 5 splittings on the surface 0.29 eV (31%) too low and the 3 recombinations 0.28 eV (22%) too high. In rev-vdW-DF2, 29 differences between them of over 0.2 eV (0.87 on average) were 58% off, and 86% had the right sign. So rev-vdW-DF2 missed our pass mark (0.2 eV and 25%, with differences under 50% off and 85% right in sign). RPBE met it. Trends between faces are barely tested. No measured case had a halogen, a precursor or a large ligand, or was on Mo or a silicide.", "In all 26 whole reactions that were checked against tabulated enthalpies (of metal halides, carbonyls and RuO₄), all four methods put the way from the gaseous precursor to the film too far uphill, by a mean 1.6 to 1.9 eV a molecule (47% to 57% of the mean size). Their spread doesn't show this error, and how it's shared among the steps is unknown.", "A random 162 steps were searched again on PET-MAD alone, about three times as hard and from another seed. In rev-vdW-DF2 its top was over 0.1 eV lower (about 14% of a typical barrier) in 24, and that much higher in 11. Only 10 of the lower ones were converged saddles that lead to the products, and those were at most 0.5 eV lower.", "As a test of the program alone, VASP made r²SCAN+rVV10 single points on the same structures for 1099 steps of smaller fragments without spin. Its barriers differed from our DFT code's by a mean 0.004 eV (0.6% of their mean size), and by at most 0.03."], "outcome": "The top is a saddle that was converged on DFT's forces, with a negative curvature along its mode. DFT relaxations from its two sides gave the structures before and after it. Those could stop at 0.05 eV/Å, so either may be a shelf and no true minimum.", "top_above_the_reactants_eV": {"rev-vdW-DF2": 1.39, "r²SCAN+rVV10": 1.24, "optB88-vdW": 1.47, "RPBE": 1.69, "range": "0.45 eV, 31% of their mean size (0.23 eV without RPBE)"}, "reaction_energy_eV": {"rev-vdW-DF2": -0.14, "r²SCAN+rVV10": -0.39, "optB88-vdW": -0.02, "RPBE": 0.38, "range": "0.77 eV, 331% of their mean size (0.37 eV without RPBE)", "signs": "differ, but only by RPBE's"}, "rates": {"about": "By transition-state theory, at kT/h over the highest in free energy of the top and the two sides, with no tunnelling, diffusion or count of equivalent paths. Where two fragments meet, a constant is per site, and is to be multiplied by both coverages. The adsorbate's atoms vibrate harmonically on a rigid slab, with imaginary modes and those under 50 cm⁻¹ raised to that, which understates the entropy of what is loosely bound.", "°C": [200, 300, 400], "forward": {"rev-vdW-DF2_zero_point_change_to_the_top_eV": -0.2, "rev-vdW-DF2_prefactor_over_the_top_at_300_°C_per_s": "2.8e+12", "log10_rate_constant_per_s": {"rev-vdW-DF2": [-0.3, 1.9, 3.6], "r²SCAN+rVV10": [1.2, 3.2, 4.7], "optB88-vdW": [-1.2, 1.3, 3.0], "RPBE": [-3.5, -0.7, 1.3], "range": [4.7, 3.9, 3.4], "range_without_RPBE": [2.4, 1.9, 1.7]}}, "backward": {"rev-vdW-DF2_zero_point_change_to_the_top_eV": -0.12, "rev-vdW-DF2_prefactor_over_the_top_at_300_°C_per_s": "4.6e+12", "log10_rate_constant_per_s": {"rev-vdW-DF2": [-2.5, 0.2, 2.0], "r²SCAN+rVV10": [-3.5, -0.7, 1.3], "optB88-vdW": [-2.0, 0.6, 2.4], "RPBE": [-0.1, 2.2, 3.7], "range": [3.4, 2.9, 2.4], "range_without_RPBE": [1.5, 1.3, 1.1]}}}, "in_rev-vdW-DF2": {"apart": {"Ni(dmap)2*": "Ni to 2 Ni; O to 1 Ni (×2)", "O*": "O to 3 Ni", "Ni(CH3N(CH2)CH2CH(CH3)O)(dmap)*": "Ni to 2 Ni; C to 2 Ni; N to 1 Ni; O to 1 Ni (×2)", "OH*": "O to 3 Ni"}, "along_the_path": {"before": {"eV_against_the_top_on_the_structures_mesh": -1.48, "parting_C17–H20_Å": 1.1, "forming_H20–O40_Å": 2.31, "bonded": "Ni to 2 Ni; O to 1 Ni (×2); O to 3 Ni"}, "top": {"eV_against_the_top_on_the_structures_mesh": 0.0, "parting_C17–H20_Å": 1.51, "forming_H20–O40_Å": 1.19, "bonded": "Ni to 2 Ni; O to 1 Ni (×2); C to 1 Ni; O to 3 Ni"}, "after": {"eV_against_the_top_on_the_structures_mesh": -0.84, "parting_C17–H20_Å": 3.36, "forming_H20–O40_Å": 0.97, "bonded": "Ni to 2 Ni; O to 1 Ni (×2); C to 1 Ni; O to 3 Ni"}}, "at_the_top": {"bonds_to_the_slab_Å": {"Ni1–Ni(s)": [2.39, 2.5], "O8–Ni(s)": [1.98], "C17–Ni(s)": [2.17], "O27–Ni(s)": [1.95], "O40–Ni(s)": [1.91, 1.91, 2.08]}, "own_bonds_Å": {"C2–C6": 1.52, "Ni1–O8": 1.89, "C6–O8": 1.43, "C6–C9": 1.52, "C9–N12": 1.48, "N12–C13": 1.47, "N12–C17": 1.48, "C21–C25": 1.52, "Ni1–O27": 1.89, "C25–O27": 1.44, "C25–C28": 1.52, "Ni1–N31": 2.24, "C28–N31": 1.48, "N31–C32": 1.47, "N31–C36": 1.47, "H20–O40": 1.19}, "bader_charge_e": -1.05, "bader_charges_e": {"Ni1": 0.74, "C2": 0.02, "C6": 0.48, "O8": -1.0, "C9": 0.31, "N12": -0.92, "C13": 0.32, "C17": -0.04, "C21": 0.01, "C25": 0.48, "O27": -0.99, "C28": 0.31, "N31": -0.94, "C32": 0.28, "C36": 0.32, "O40": -1.02}, "work_function_eV": {"clean": 5.34, "with_it": 3.63}, "d_band_centre_of_the_bonded_atoms_when_clean_eV": -1.46, "moment_of_the_cell_μB": {"clean": 64.57, "with_it": 64.84}, "largest_move_of_a_slab_atom_Å": 0.21, "wavenumbers_cm-1": "1401i 54 62 68 86 109 111 120 130 140 157 160 178 187 194 196 205 219 225 244 253 273 276 283 290 314 329 339 353 376 395 422 424 445 455 477 491 514 528 531 561 584 607 800 820 822 829 888 899 900 903 952 1003 1009 1010 1026 1033 1038 1062 1072 1077 1105 1107 1113 1145 1150 1167 1169 1217 1235 1237 1250 1251 1275 1276 1294 1295 1323 1337 1348 1350 1379 1390 1403 1404 1408 1411 1416 1418 1421 1424 1428 1431 1439 1446 1451 1459 2582 2709 2824 2863 2864 2872 2875 2878 2879 2885 2918 2948 2964 2975 2982 2990 3000 3001 3004 3007 3013 3039 3049", "structure_Å": "Ni1 0.00 0.00 2.08; C2 2.66 -2.82 3.38; H3 3.47 -2.83 2.63; H4 2.96 -2.15 4.20; H5 2.56 -3.85 3.77; C6 1.36 -2.36 2.74; H7 1.10 -3.11 1.94; O8 1.55 -1.07 2.14; C9 0.20 -2.33 3.73; H10 0.04 -3.34 4.14; H11 0.46 -1.66 4.57; N12 -1.03 -1.81 3.09; C13 -1.98 -1.29 4.07; H14 -2.38 -2.10 4.71; H15 -1.50 -0.54 4.71; H16 -2.82 -0.81 3.54; C17 -1.70 -2.88 2.31; H18 -0.94 -3.63 2.01; H19 -2.38 -3.45 2.97; H20 -2.94 -2.28 1.70; C21 -2.73 2.89 3.21; H22 -2.62 3.84 3.77; H23 -3.33 3.10 2.31; H24 -3.28 2.16 3.83; C25 -1.36 2.35 2.83; H26 -0.84 3.10 2.19; O27 -1.52 1.12 2.10; C28 -0.52 2.08 4.07; H29 -0.28 3.03 4.58; H30 -1.11 1.46 4.77; N31 0.71 1.34 3.74; C32 1.73 2.23 3.16; H33 2.06 2.99 3.90; H34 1.32 2.76 2.28; H35 2.59 1.64 2.83; C36 1.30 0.74 4.94; H37 0.55 0.13 5.47; H38 2.15 0.10 4.65; H39 1.66 1.52 5.64; O40 -3.96 -1.80 1.32; Ni(s) -0.49 -0.96 -0.04; Ni(s) 0.77 1.18 0.01; Ni(s) 1.99 -0.98 0.21; Ni(s) -1.71 -3.10 0.15; Ni(s) -1.73 1.20 0.16; Ni(s) -4.23 -3.17 0.02; Ni(s) -5.44 -0.97 0.11; Ni(s) -2.96 -0.91 -0.04"}}, "notes": ["Whatever has over nine atoms other than H is in a wider cell than the rest. Each energy is taken against its own cell's clean slab."], "doubts": ["Some of these results are doubtful; see the notes after them."], "notes_on_the_results": {"doubts": ["Ni(CH3N(CH2)CH2CH(CH3)O)(dmap)* changes the cell's moment by -0.9 μB in rev-vdW-DF2, but by +1.1 in r²SCAN+rVV10, so their magnetic states may differ."]}, "run_times": ["a search for a fragment's poses with the learned potential PET-MAD (139 atoms): 2,435 s on 16 vCPUs (AMD EPYC).", "a search for a step's saddles with the learned potential PET-MAD (140 atoms): 6,144 s on 16 vCPUs (Intel Xeon).", "rev-vdW-DF2 search for a saddle and its ends in our DFT code, with the learned potential PET-MAD choosing the steps (140 atoms): 2,181 s on 16 vCPUs (AMD EPYC).", "rev-vdW-DF2 relaxation of a slab in our DFT code (100 atoms): 535 s on 16 vCPUs (Intel Xeon).", "rev-vdW-DF2 single point on a slab in our DFT code, with a search for lower electronic states, 3 runs (100 to 140 atoms): 339 to 825 s each on 16 vCPUs (AMD EPYC, Intel Xeon).", "r²SCAN+rVV10 single point on a slab in our DFT code, with a search for lower electronic states, 2 runs (100 to 140 atoms): 732 to 1,578 s each on 16 vCPUs (Intel Xeon).", "optB88-vdW single point on a slab in our DFT code, with a search for lower electronic states, 2 runs (100 to 140 atoms): 526 to 575 s each on 16 vCPUs (Intel Xeon).", "RPBE single point on a slab in our DFT code, with a search for lower electronic states, 2 runs (100 to 140 atoms): 389 to 889 s each on 16 vCPUs (Intel Xeon).", "searches for saddles and their ends with a learned potential, and not DFT (140 atoms): 21 s on one shared H100.", "rev-vdW-DF2 force constants of an adsorbate by finite differences in our DFT code, 7 runs (140 atoms): 1,494 to 5,326 s each on 16 vCPUs (AMD EPYC, Intel Xeon)."]}